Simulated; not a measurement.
{"formula": "CaCuIn6", "space_group": "P4/mmm", "property": "plasma frequency and Fermi velocity", "method": {"name": "r²SCAN", "program": "The DFT code and BoltzTraP2 26.3.1", "known_error": "In our tests on 28 metals, its plasma frequencies missed the measured ones by 13% in the median and were mostly too high, most of all in the magnets Fe and FeSn, at 1.7 and 2.6 times the measured."}, "notes": ["BoltzTraP2 interpolated the bands from 1680 irreducible k-points. The sums over the Fermi surface are at 300 K, without spin–orbit coupling. The plasma frequency is Drude's, unscreened. All electrons are taken to have one mean free path λ, which isn't calculated. Correlations that make electrons heavier are left out."], "structure": {"cell": {"a": 4.628, "c": 9.379}, "sites": [["Ca", "1a", 0, 0, 0], ["Cu", "1b", 0, 0, 0.5], ["In", "2h", 0.5, 0.5, 0.1464], ["In", "4i", 0, 0.5, 0.3381]], "relaxed_in": "r²SCAN", "starting_structure": "a calculated one from the Alexandria database"}, "values": {"plasma_frequency_eV": 4.87, "rms_fermi_velocity_1e5_m_per_s": 8.63, "resistivity_times_mean_free_path_1e-16_ohm_m2": 19.4, "lowest_plasma_frequency_eV": 4.48, "highest_plasma_frequency_eV": 5.06, "resistivity_times_mean_free_path_along_best_axis_1e-16_ohm_m2": 18.8, "resistivity_times_mean_free_path_along_worst_axis_1e-16_ohm_m2": 20.5}, "ground_state": {"method": "r²SCAN", "program": "dft", "energy_above_hull_meV_per_atom": 56, "magnetic_order": "none"}, "notes_on_the_results": {"notes": ["The plasma frequency is 5.06 eV in the ab plane and 4.48 along c, with a root mean square of 4.87. On their own k-mesh, these sums have 0.31 states per eV and atom at the Fermi level.", "The resistivity times λ is 18.8 × 10⁻¹⁶ Ω m² in the ab plane and 20.5 along c, with a harmonic mean of 19.4."]}, "run_times": {"this_property": ["r²SCAN single point with band energies, 2 runs (8 atoms, 216 k-points): 17 s (bands at 50 k-points) and 26 s (bands at 108 k-points) on 4 vCPUs (Intel Xeon).", "r²SCAN single point with band energies, 7 runs (8 atoms, 216 k-points): from 12 s (bands at 256 k-points) to 27 s (bands at 1,680 k-points) on 16 vCPUs (AMD EPYC), summing to 1.8 min.", "BoltzTraP2, band interpolation and Boltzmann transport, 5 runs (8 atoms, 6 bands): from 12 s (50 irreducible k-points) to 31 s (1,680 irreducible k-points) on 4 vCPUs (Intel Xeon), summing to 87 s.", "Together these used 38 vCPU-minutes."]}}